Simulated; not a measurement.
{"formula": "LiGaW2O8", "space_group": "P2/c", "property": "lattice thermal conductivity", "of": {"temperature_K": 300}, "method": {"name": "the phonons' Boltzmann equation with three-phonon, four-phonon and isotope scattering, and wave-like tunnelling between branches, on forces from r²SCAN", "program": "The DFT code, phono3py 4.13 and FourPhonon 1.3, with our own scripts for the force constants", "known_error": "In our test of r²SCAN near 300 K on 44 crystals that are bonded in three dimensions, it lay typically 13% above single crystals' measured values and 50% above polycrystals', and one in ten was off by a factor of 2."}, "notes": ["The crystal is taken as perfectly ordered, and any mixing of its elements on one kind of site, as in a solid solution, would usually lower the conductivity, and greatly if their masses differ widely.", "The conductivity is a mean over directions, for the perfect lattice as it is at 0 K, whether or not that survives to this temperature.", "The force constants were fitted to the forces in 70 randomly displaced supercells, with Born charges found by perturbation theory with r²SCAN.", "The strongest bonds set the cubic forces' share, which says little of a loosely held atom.", "The carriers' medians are weighted by the heat that each mode carries, and that of the free path needn't be the product of the other two. These medians follow whichever modes still carry the heat, so more scattering can raise them.", "The carriers' speed along a direction is only its part that way, and the figures that name no direction are of the mean.", "Branches are counted from the lowest at each wavevector.", "The phonons' mesh has 245 wavevectors, and a listed mode's share of the heat is that of all its equivalent wavevectors together. The modes nearest Γ also stand for the longer waves that the mesh misses, so their shares, and those of the lowest frequencies, depend on the mesh.", "Tunnelling between branches is in the conductivity, and is left out of the shares of the heat and of the medians.", "Wavevectors q are in the reciprocal axes of the conventional cell.", "The values leave out spin–orbit coupling.", "The remaining notes are on the crystal's structure and ground state.", "A real form can lie above another if it is made at high pressure or temperature. DFT can also misrank two forms, as r²SCAN puts rutile above anatase, and hcp Co above bcc.", "In a wide-gap oxide of Ti, V, Nb, Ta, Mo or W, the gap in r²SCAN is typically 0 to 15% below the measured edge of absorption, by our tests."], "caution": "The crystal's structure or ground state is in some doubt; see the notes after the results.", "structure": {"cell": {"a": 9.3, "b": 5.665, "c": 4.884, "beta": 90.41}, "sites": [["Li", "2e", 0, 0.16, 0.25], ["Ga", "2f", 0.5, 0.1681, 0.25], ["W", "4g", 0.2498, 0.316, 0.7429], ["O", "4g", 0.1278, 0.1203, 0.6007], ["O", "4g", 0.1524, 0.4005, 0.0589], ["O", "4g", 0.3698, 0.3799, 0.426], ["O", "4g", 0.3861, 0.1186, 0.9105]], "relaxed_in": "r²SCAN", "starting_structure": "a calculated one from the Materials Project"}, "values": {"conductivity_W_per_m_K": 3.3, "conductivity_by_axis_W_per_m_K": {"a": 1.7, "b": 2.8, "c": 5.5}, "isotopically_pure_conductivity_W_per_m_K": 3.3, "conductivity_in_100_nm_grains_W_per_m_K": 2.7, "conductivity_by_axis_within_one_100_nm_grain_W_per_m_K": {"a": 1.4, "b": 2.3, "c": 4.5}, "frequency_below_which_heat_is_carried_in_100_nm_grains_cm-1": {"50%": 71, "90%": 278}, "percent_of_heat_by_the_lowest_three_branches_in_100_nm_grains": 63, "lattice_thermal_diffusivity_mm2_per_s": 1.2, "isochoric_heat_capacity_MJ_per_m3_K": 2.82, "heat_carriers": {"median_free_path_nm": 16, "median_speed_km_per_s": 2.4, "median_lifetime_ps": 6.5, "percent_of_heat_capacity_that_carries_half_the_heat": 1.3}, "heat_carriers_along_the_best_direction": {"median_speed_km_per_s": 2.0, "median_lifetime_ps": 6.1, "percent_of_heat_capacity_that_carries_half_the_heat": 1.1}, "heat_carriers_along_the_worst_direction": {"median_speed_km_per_s": 1.4, "median_lifetime_ps": 9.6, "percent_of_heat_capacity_that_carries_half_the_heat": 0.33}, "frequency_below_which_heat_is_carried_cm-1": {"50%": 66, "90%": 214}, "percent_of_heat_by_frequency_cm-1": {"0 to 50": 31, "50 to 100": 45, "100 to 150": 9, "150 to 200": 4, "200 to 250": 2, "250 to 300": 1, "300 to 350": 1, "350 to 400": 2, "over 400": 4}, "percent_of_heat_by_branch": {"1": 23, "2": 25, "3": 22, "4": 4, "5": 3, "6": 2, "7 to 72": 21}, "modes_that_carry_the_most_heat": [{"branch": 3, "at": "q = (0, 0, 1/7)", "equivalent_wavevectors": 2, "frequency_cm-1": 56, "speed_km_per_s": 5.3, "lifetime_ps": 14, "percent_of_heat": 4.1}, {"branch": 3, "at": "q = (0, 1/7, 0)", "equivalent_wavevectors": 2, "frequency_cm-1": 42, "speed_km_per_s": 4.8, "lifetime_ps": 15, "percent_of_heat": 2.9}, {"branch": 3, "at": "q = (0, 1/7, 1/7)", "equivalent_wavevectors": 4, "frequency_cm-1": 68, "speed_km_per_s": 4.4, "lifetime_ps": 7.7, "percent_of_heat": 2.3}, {"branch": 1, "at": "q = (1/5, 1/7, 0)", "equivalent_wavevectors": 4, "frequency_cm-1": 28, "speed_km_per_s": 2.6, "lifetime_ps": 25, "percent_of_heat": 2.2}, {"branch": 2, "at": "q = (0, 1/7, 0)", "equivalent_wavevectors": 2, "frequency_cm-1": 25, "speed_km_per_s": 2.9, "lifetime_ps": 29, "percent_of_heat": 2.1}, {"branch": 2, "at": "q = (0, 0, 1/7)", "equivalent_wavevectors": 2, "frequency_cm-1": 32, "speed_km_per_s": 3.3, "lifetime_ps": 19, "percent_of_heat": 2.1}, {"branch": 2, "at": "q = (0, 1/7, 1/7)", "equivalent_wavevectors": 4, "frequency_cm-1": 39, "speed_km_per_s": 2.9, "lifetime_ps": 15, "percent_of_heat": 1.9}, {"branch": 3, "at": "q = (1/5, 0, 0)", "equivalent_wavevectors": 2, "frequency_cm-1": 33, "speed_km_per_s": 4.3, "lifetime_ps": 14, "percent_of_heat": 1.7}], "heat_capacity_weighted_anharmonic_linewidth_percent_of_frequency": 3.0, "cubic_forces_at_classical_thermal_displacements_percent_of_harmonic": 13, "four_phonon_percent_of_heat_carrying_phonons_scattering": 6, "tunnelling_percent_of_conductivity": 13}, "ground_state": {"method": "r²SCAN", "program": "dft", "energy_above_hull_meV_per_atom": 7, "magnetic_order": "none"}, "notes_on_the_results": {"notes": ["The conductivity would be 6% higher without four-phonon scattering, and unchanged in the relaxation-time approximation.", "Our own correction for the longest sound waves, which phono3py's mesh samples poorly, gives 13% of the conductivity.", "The grains' walls are taken to scatter every phonon. The conductivity in grains includes 0.45 W/(m K) of tunnelling, which was calculated again with the walls' scattering added to the modes' widths. The values by axis within one grain include tunnelling.", "Tunnelling isn't calculated again for the mean values without four-phonon scattering and with one isotope of each element, but is held at 0.45 W/(m K).", "By the fitted force constants, the lowest optical mode at Γ is 70 cm⁻¹, moving the atoms mostly along b, with 74% of its kinetic energy on W and 24% on O; and the lowest mode of the waves that double the cell, at q = (1/2, 0, 0), is 35 cm⁻¹, moving the atoms mostly along c, with 66% of its kinetic energy on W, 20% on O and 14% on Ga. Under 40 cm⁻¹ the fit can be off by tens of cm⁻¹, and can hide a weak instability. A mode can be low because its atoms are heavy, so these shares needn't show which atom is held most loosely.", "A separate calculation of its harmonic spectrum, by frozen waves, found no imaginary mode at its own wavevectors.", "The remaining notes are on the crystal's structure and ground state.", "The crystal lies 7 meV per atom above another structure of this formula, one built by analogy with a form of LiInW₂O₈, in space group C2/c."]}, "run_times": {"this_property": ["Drawing of randomly displaced supercells: 4 s on 4 vCPUs (AMD EPYC).", "r²SCAN single point, 74 runs: from 8 s (120 atoms, 2 k-points) to 22 s (120 atoms, 4 k-points) on 16 vCPUs, summing to 17 min.", "r²SCAN DFPT permittivity and Born charges with their ground state (24 atoms, 36 k-points, further k-points of its own for the field's response): 14 s on 16 vCPUs (AMD EPYC).", "phono3py and FourPhonon, phonon Boltzmann transport with three-phonon scattering and randomly sampled four-phonon processes, after a fit of force constants to given forces (24 atoms, 245 three-phonon q-points): 6.8 min on 16 vCPUs (Intel Xeon).", "Together these used 6.5 vCPU-hours."]}}